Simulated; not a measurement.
{"formula": "BaFeSi4O10", "space_group": "P4/ncc", "property": "the elastic constants, and the bulk, shear and Young's moduli", "method": {"name": "small strains, starting from the crystal as relaxed in revPBE", "program": "our DFT code", "run_in": "revPBE", "as_run": ["Our DFT code strained the relaxed crystal, in revPBE."], "by_quantity": ["bulk modulus: revPBE, Hill's mean"], "in_general": "The cell is strained slightly along each independent direction, its atoms are relaxed, and the elastic constants are read from the stresses, in the ground state's own method and magnetic order. The moduli are Hill's means for a dense polycrystal at 0 K. They say how a perfect crystal gives at first, and nothing of when it yields or breaks. Our DFT code, VASP or ABINIT gives the forces and stresses, and our own scripts fit the constants to them. Outside our DFT code they also relax the atoms, and they correct VASP's stress for its cutoff."}, "notes": ["Our DFT code strained the relaxed crystal, in revPBE."], "values": {"bulk_modulus_in_GPa": 76, "shear_modulus_in_GPa": 26, "Young's_modulus_in_GPa": 70}, "structure": {"origin_choice": 2, "cell": {"a": 7.63, "c": 16.693}, "sites": [["Ba", "4b", 0.75, 0.25, 0], ["Fe", "4c", 0.25, 0.25, 0.0956], ["Si", "16g", 0.0152, 0.0687, 0.3437], ["O", "8f", 0.5316, 0.4684, 0.25], ["O", "16g", 0.0028, 0.2179, 0.8615], ["O", "16g", 0.021, 0.1173, 0.0932]], "relaxed_in": "revPBE", "starting_structure": "a measured one from the Crystallography Open Database"}, "notes_on_the_results": {"notes": ["Elastic constants in GPa (atoms relaxed under strains of about 1%, x along a and y in the plane of a and b): C₁₁ = 156, C₁₂ = 68.8, C₁₃ = 46.1, C₃₃ = 87.0, C₄₄ = 14.4, C₆₆ = 37.2.", "A polycrystal, by Hill's mean: bulk modulus 75.7 GPa, shear modulus 25.9 GPa, Young's modulus 69.7 GPa, Poisson's ratio 0.35."]}, "run_times": {"this_calculation": ["Our DFT code, revPBE relaxation in a fixed cell for the elastic constants, 5 runs (64 atoms, 18 k-points, spin-polarised): from 27 s (3 steps) to 94 s (6 steps) on 16 vCPUs (AMD EPYC), summing to 5.3 min."]}}